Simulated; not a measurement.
{"formula": "Y2In3Al3", "space_group": "Pmmm", "property": "orbital make-up of the electronic states", "method": {"name": "r²SCAN, with Löwdin's projections of the states", "program": "our DFT code", "known_error": "In our tests on 61 crystals, our DFT code and VASP agreed within 0.05 eV on a centre and 1 point on a share nine times in ten, but another choice of orbitals often changes a share by 10 to 60% of itself, and typically moves a centre by 0.1 eV, or by 0.3 for an early metal's d and 0.7 for a metal's p."}, "notes": ["Our DFT code projects the states on free atoms' orbitals, made orthogonal by Löwdin's method, and our own script averages over energy, so counts and shares are approximate.", "A shell's centre is the mean energy of the middle 80% of its filled states, over all its element's atoms, and its marks are the means around their 10% and 90% points. Its count includes its share of the bonds, so a formally empty shell has one too.", "Energies are from the Fermi level, and states are counted down to −17 eV. A shell may have gaps between its marks, so its centre is a mean and needn't be a level. Weight in a distant band can pull a mark far out, and the centre too.", "Densities of states are of both spins, and are converged to about 5%, except beside narrow peaks and in dips. Those at the Fermi level are averaged over about 0.1 eV, so beside a steep edge they take in its tail.", "The rest of the states lies in shells that aren't named, such as most elements' outer s, or in no orbital, as between the atoms. Most metals' empty p shells aren't projected on, so their neighbours' counts and shares take in part of that weight.", "The d shell of Y is wide enough to take in part of the neighbours' states, so its weight in the filled states and at the Fermi level can be too high.", "These states are calculated without spin–orbit coupling, which would split In 5p."], "structure": {"cell": {"a": 4.438, "b": 4.462, "c": 8.804}, "sites": [["Y", "2q", 0, 0, 0.2561], ["In", "1e", 0, 0.5, 0], ["In", "2t", 0.5, 0.5, 0.262], ["Al", "1b", 0.5, 0, 0], ["Al", "1d", 0.5, 0, 0.5], ["Al", "1g", 0, 0.5, 0.5]], "relaxed_in": "r²SCAN", "starting_structure": "a calculated one from the Alexandria database"}, "values": {"filled_shells": {"Y 4d": {"electrons_per_atom": 2.5, "centre_eV": -2.38, "lower_mark_eV": -5.9, "upper_mark_eV": -0.5}, "In 5s": {"electrons_per_atom": 1.0, "centre_eV": -5.96, "lower_mark_eV": -8.7, "upper_mark_eV": -2.4}, "In 5p": {"electrons_per_atom": 2.0, "centre_eV": -3.34, "lower_mark_eV": -7.3, "upper_mark_eV": -0.9}, "Al 3p": {"electrons_per_atom": 2.0, "centre_eV": -3.2, "lower_mark_eV": -7.4, "upper_mark_eV": -0.9}}, "states_at_the_fermi_level_per_eV_per_atom": 0.38, "mean_states_per_eV_per_atom_in_ranges_from_the_fermi_level": {"−1.5 to 0 eV": 0.38, "−0.3 to 0 eV": 0.36, "0 to 0.3 eV": 0.38, "0 to 1.5 eV": 0.43}, "shares_at_the_fermi_level_percent": {"Y 4d": 32, "Al 3p": 22, "In 5p": 22, "In 5s": 9, "the rest": 15}, "states_at_the_fermi_level_per_eV_per_atom_of_its_element": {"Y 4d": 0.49, "In 5s": 0.092, "In 5p": 0.22, "Al 3p": 0.23}}, "ground_state": {"method": "r²SCAN", "program": "our DFT code", "energy_above_hull_meV_per_atom": 61, "magnetic_order": "none"}, "notes_on_the_results": {"notes": ["Within 1.5 eV of the Fermi level the density of states, per eV and atom and averaged over about 0.1 eV, is highest (0.61) at the lower end of that range. Within 1.5 eV of the Fermi level it is lowest (0.31) at −0.50 eV."]}, "run_times": {"this_property": ["Our DFT code, r²SCAN single point with density of states (8 atoms, 256 k-points, 1,800-point k-mesh for the density of states): 29 s on 16 vCPUs (AMD EPYC)."]}}